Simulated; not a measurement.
{"formula": "Ag6MnF12", "space_group": "R-3", "property": "Raman spectrum", "method": {"name": "harmonic modes at Γ, from force constants by displacements in r²SCAN+U", "program": "The DFT code, with our own scripts for the modes and their symmetries", "known_error": "In our tests on 8 metals, half of 23 measured Raman lines were met within 2.1%, but three were 13 to 15% off."}, "notes": ["Only a few kinds of bond are examined in naming a mode's motion, so it may also stretch others.", "The lines' areas aren't calculated.", "Scattering by magnons is left out.", "The k-points can move a metal's low modes far: in our tests a denser mesh raised one by half in one metal, and made a large imaginary one real in another.", "The remaining notes are on the crystal's structure and ground state.", "r²SCAN+U can choose the wrong magnetic order, or give one to a crystal that really has none."], "caution": "Some of these results are doubtful; see the notes after them.", "structure": {"cell": {"a": 10.016, "c": 9.534}, "sites": [["Ag", "18f", 0.0436, 0.2476, 0.6531], ["Mn", "3a", 0, 0, 0], ["F", "18f", 0.0224, 0.2342, 0.4001], ["F", "18f", 0.0562, 0.1707, 0.8917]], "relaxed_in": "r²SCAN+U (U = 1.7 eV on Mn)", "starting_structure": "a calculated one from the Alexandria database"}, "values": {"lines_allowed_by_symmetry": 18, "strongest_line_cm-1": null, "strongest_line_percent_of_area": null, "strongest_line_efficiency_1e-9_per_cm_per_sr": null, "total_efficiency_1e-9_per_cm_per_sr": null, "lines": [{"frequency_cm-1": 46, "symmetry": "Ag", "kinetic_energy_and_motion": "Ag 50%, F 50%"}, {"frequency_cm-1": 49, "symmetry": "Eg", "kinetic_energy_and_motion": "Ag 84%, F 16%"}, {"frequency_cm-1": 64, "symmetry": "Ag", "kinetic_energy_and_motion": "F 67%, Ag 33%; turns MnF₆ groups"}, {"frequency_cm-1": 66, "symmetry": "Eg", "kinetic_energy_and_motion": "F 51%, Ag 49%"}, {"frequency_cm-1": 76, "symmetry": "Ag", "kinetic_energy_and_motion": "Ag 94%"}, {"frequency_cm-1": 81, "symmetry": "Eg", "kinetic_energy_and_motion": "F 61%, Ag 39%"}, {"frequency_cm-1": 105, "symmetry": "Ag", "kinetic_energy_and_motion": "Ag 94%"}, {"frequency_cm-1": 129, "symmetry": "Eg", "kinetic_energy_and_motion": "Ag 66%, F 34%"}, {"frequency_cm-1": 143, "symmetry": "Ag", "kinetic_energy_and_motion": "F 87%; stretches Ag–F"}, {"frequency_cm-1": 161, "symmetry": "Eg", "kinetic_energy_and_motion": "F 73%, Ag 27%; stretches Ag–F"}, {"frequency_cm-1": 217, "symmetry": "Eg", "kinetic_energy_and_motion": "F 86%; stretches Ag–F"}, {"frequency_cm-1": 248, "symmetry": "Ag", "kinetic_energy_and_motion": "F 99%; stretches Ag–F"}, {"frequency_cm-1": 270, "symmetry": "Eg", "kinetic_energy_and_motion": "F 98%; bends MnF₆ groups"}, {"frequency_cm-1": 279, "symmetry": "Ag", "kinetic_energy_and_motion": "F 100%; bends MnF₆ groups"}, {"frequency_cm-1": 308, "symmetry": "Eg", "kinetic_energy_and_motion": "F 81%, Ag 19%; stretches Ag–F"}, {"frequency_cm-1": 384, "symmetry": "Ag", "kinetic_energy_and_motion": "F 84%, Ag 16%; stretches Ag–F"}, {"frequency_cm-1": 461, "symmetry": "Eg", "kinetic_energy_and_motion": "F 100%; stretches Mn–F antisymmetrically"}, {"frequency_cm-1": 492, "symmetry": "Ag", "kinetic_energy_and_motion": "F 100%; stretches Mn–F symmetrically"}], "optical_modes_by_where_symmetry_allows_them": {"Raman": "9Ag + 9Eg", "infrared": "9Au + 9Eu"}}, "ground_state": {"method": "r²SCAN+U", "program": "dft", "energy_above_hull_meV_per_atom": 7, "magnetic_order": "ferromagnetic"}, "notes_on_the_results": {"notes": ["In r²SCAN+U the crystal has no gap, so any laser would be in resonance.", "A separate calculation of its harmonic spectrum, by frozen waves, found no imaginary mode at its own wavevectors.", "The remaining notes are on the crystal's structure and ground state.", "The ground state's Fermi level lies about 0.3 eV below a gap of about 0.9 eV, with 2 holes between them for every 19 atoms.", "The crystal comes out as a metal with its U, which suits insulators: a U favours moments, and an order of charges or orbitals that would open a gap can be missed."]}, "run_times": {"this_property": ["r²SCAN+U finite-difference Γ-point phonons with their ground state (19 atoms, 325 k-points, spin-polarised): 54 min on 16 vCPUs (Intel Xeon)."]}}